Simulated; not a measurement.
{"formula": "ScNi4Sn6", "space_group": "I-42m", "property": "Mössbauer parameters", "of": {"nucleus": "119Sn"}, "method": {"name": "r²SCAN", "program": "dft", "known_error": "In our tests its isomer shifts missed 27 measured ones by 0.12 mm/s on average, and its splittings were typically a quarter off, and too large for tin(II)."}, "notes": ["The parameters are for atoms at rest. Velocities are for the γ ray of 23.87 keV. The splitting has the sign of eQVzz, for the excited level's tabulated quadrupole moment Q of −132 mb (Stone, IAEA, INDC(NDS)-0833, 2021). A site's number counts its element's sites in the structure's order.", "The isomer shift is against CaSnO₃ or SnO₂, from the density at the nucleus by a straight line that is fitted to the measured shifts of 27 sites. How well it ranks similar crystals hasn't been tested.", "Spin–orbit coupling is left out, which can move the gradients at and beside Sn. In our tests it moved some heavy elements' by next to nothing, and Bi's in Bi₂Se₃ by over half.", "The remaining notes are on the crystal's structure and ground state.", "r²SCAN puts grey tin, the reference for Sn, about 0.1 eV per atom too far below white tin, the metal (against the real difference in Mehl et al., arXiv:2010.07168). So a metal's formation energy can be about 0.1 eV too high for each Sn atom, as our fit to measured intermetallics also finds, with a wide scatter. That changes its energy above the hull only where elemental Sn is a competing phase."], "structure": {"cell": {"a": 6.734, "c": 9.221}, "sites": [["Sc", "2a", 0, 0, 0], ["Ni", "8i", 0.1834, 0.1834, 0.4343], ["Sn", "4c", 0, 0.5, 0], ["Sn", "8i", 0.1622, 0.1622, 0.7139]], "relaxed_in": "r²SCAN", "starting_structure": "a calculated one from the Open Quantum Materials Database"}, "values": {"sites": {"Sn1": {"isomer_shift_mm_per_s": 1.85, "quadrupole_splitting_mm_per_s": -2.01, "Vzz_1e21_V_per_m2": 24.0, "asymmetry": 0.22, "Vzz_axis": "along c"}, "Sn2": {"isomer_shift_mm_per_s": 2.04, "quadrupole_splitting_mm_per_s": 1.6, "Vzz_1e21_V_per_m2": -18.6, "asymmetry": 0.47, "Vzz_axis": "at 23° to its shortest bond (to Ni)"}}, "mean_isomer_shift_mm_per_s": 1.98}, "ground_state": {"method": "r²SCAN", "program": "dft", "energy_above_hull_meV_per_atom": 102, "magnetic_order": "none"}, "notes_on_the_results": {"notes": ["By Löwdin's projections, Sn1's valence shell holds 1.46 s and 2.82 p electrons, of which the p orbital along the axis of Vzz holds 0.76 electrons, and the two across it 1.03 each on average; Sn2's valence shell holds 1.52 s and 2.79 p electrons, of which the p orbital along the axis of Vzz holds 1.07 electrons, and the two across it 0.86 each on average. These counts move charge from anions to cations, so they compare only between sites with like neighbours, and to about 0.03 electron. In our tests such counts followed large changes of a gradient, but not always those of about 10%. In a few test crystals an s electron was worth about +3.6 mm/s of shift, and a p electron −0.4."]}, "run_times": {"this_property": ["r²SCAN single point with electric field gradients (11 atoms, 10×10×10 k-mesh): 12 s on 16 vCPUs (AMD EPYC).", "r²SCAN single point with electric field gradients (11 atoms, 432 k-points): 42 s on 4 vCPUs (Intel Xeon).", "r²SCAN single point (11 atoms, 432 k-points): 1.8 min on 4 vCPUs (Intel Xeon).", "Together these used 13 vCPU-minutes."]}}